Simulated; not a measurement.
{"formula": "CuNpF6", "space_group": "I4/m", "property": "effective masses", "method": {"name": "r²SCAN without spin–orbit coupling or phonons, as the bare bands' conductivity masses, averaged over each edge's carriers at 300 K", "program": "The DFT code and BoltzTraP2 26.3.1"}, "notes": ["A carrier's mass is the harmonic mean over directions.", "The distance to the next band is the least at one k-point, among the states within 0.1 eV of the edge.", "A density-of-states mass is that of one band with both spins which would hold as many carriers.", "The moments are held in their order, which a real crystal may have lost at 300 K. Another order, even of nearly the same energy, can halve or double a heavy mass.", "Values are capped at 50 mₑ. A heavier mass is only rough, and the interpolation's noise can make it far too light.", "In reality an actinide's 5f bands are much changed by spin–orbit coupling and by correlation, which are left out, so the figures for any edge that is made of them are only a rough guide.", "The remaining notes are on the crystal's structure and ground state.", "A partly filled 5f shell has several states in r²SCAN, and a calculation can end in one that is up to 0.1 eV per atom above the lowest, with another gap and another ranking of the magnetic orders.", "The ground state's moments on neptunium are the spins alone, without the orbital moments that spin–orbit coupling brings. The real moments on neptunium, and their order, may be quite different, or they may vanish.", "r²SCAN puts the filled 5f levels of neptunium too high and the empty ones too low, so the real gap may be much wider than r²SCAN's, as it was by 1.5 to 2 eV in our tests of three dioxides.", "The ground state's two gaps alone don't show whether spin–orbit coupling has inverted the bands.", "With spin–orbit coupling a gap in r²SCAN is usually too narrow, unless the bands are inverted, so it needn't be nearer the real one than the gap without.", "r²SCAN can choose the wrong magnetic order, or give one to a crystal that really has none."], "caution": "Some of these results are doubtful; see the notes after them.", "structure": {"cell": {"a": 5.666, "c": 8.693}, "sites": [["Cu", "2a", 0, 0, 0], ["Np", "2b", 0, 0, 0.5], ["F", "4e", 0, 0, 0.2567], ["F", "8h", 0.1727, 0.2908, 0]], "relaxed_in": "r²SCAN", "starting_structure": "a calculated one, made by putting other elements into a structure from the Materials Project or the Crystallography Open Database and relaxing it with the learned potential PET-OMat"}, "values": {"electron_mass_mₑ": 4.6, "electron_masses_by_direction_mₑ": {"in the ab plane": 3.0, "along c": "over 50"}, "electron_density_of_states_mass_mₑ": 5.2, "effective_density_of_conduction_states_at_300_K_per_cm3": 2.9e+20, "distance_to_the_next_conduction_band_of_its_spin_eV": 1.11, "distance_to_the_conduction_bottom_of_the_other_spin_eV": 0.0, "hole_mass_mₑ": "over 50", "hole_masses_by_direction_mₑ": {"in the ab plane": "over 50", "along c": "over 50"}, "hole_density_of_states_mass_mₑ": 25, "effective_density_of_valence_states_at_300_K_per_cm3": 3.1e+21, "distance_to_the_next_valence_band_of_its_spin_eV": 0.0, "distance_to_the_valence_top_of_the_other_spin_eV": 0.48}, "ground_state": {"method": "r²SCAN", "program": "dft", "energy_above_hull_meV_per_atom": 62, "magnetic_order": "ferrimagnetic"}, "notes_on_the_results": {"notes": ["Electrons: 3.05 mₑ in the ab plane and over 100000 along c, with a harmonic mean of 4.58. Their density-of-states mass, that of one band with both spins which would hold as many carriers as all their valleys do, is 5.16 mₑ. At the edge's own wavevector, the next band of its spin lies 1.42 eV higher. Among the states within 0.1 eV of the edge, that vertical distance falls to about 1.11 eV. The other spin's edge lies at about the same level.", "Holes: 97 mₑ in the ab plane and 270 along c, with a harmonic mean of 120. Their density-of-states mass, that of one band with both spins which would hold as many carriers as all their valleys do, is 24.7 mₑ. At the edge's own wavevector, the next band of its spin lies 0.03 eV lower. Among the states within 0.1 eV of the edge, that vertical distance falls to zero. The other spin's edge lies about 0.48 eV lower.", "HSE06 puts a band edge in another valley, so the masses may differ from these.", "The gap of these bands, 0.77 eV, is well under HSE06's, 3.69, so their edges may be other states than the real ones, or have other shapes.", "The magnetic cell is twice as large as the crystal's primitive cell. That folds the bands, so the next band can be the same one, brought from another wavevector.", "The remaining notes are on the crystal's structure and ground state.", "Another structure of this formula, one from OQMD in space group P-1, lies 10 meV per atom below the crystal."], "on_the_method": {"known_error": "We have no test on magnets or on bands as narrow as its electrons' and holes', whose masses depend strongly on the functional, and whose real carriers often hop as small polarons."}}, "run_times": {"this_property": ["r²SCAN single point with band energies, 6 runs (16 atoms, 150 k-points, spin-polarised): from 72 s (bands at 35 k-points) to 2.2 min (bands at 320 k-points) on 16 vCPUs (Intel Xeon), summing to 9.2 min.", "BoltzTraP2, band interpolation and Boltzmann transport (16 atoms, 10 bands, 104 irreducible k-points): 5 s on 4 vCPUs (Intel Xeon).", "Together these used 2.5 vCPU-hours."]}}